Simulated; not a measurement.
{"formula": "Mg2CoIr5B2", "space_group": "P4/mbm", "property": "altermagnetism and spin splitting", "method": {"name": "r²SCAN", "program": "dft", "known_error": "Its classing of a given order agreed with a second analysis for all 137 antiferromagnets in our tests, so it is as sure as the calculated order and structure."}, "notes": ["The values leave out spin–orbit coupling.", "The remaining notes are on the crystal's structure and ground state.", "r²SCAN can give a metal moments that are too large, or that the real one lacks, and can choose the wrong order."], "structure": {"cell": {"a": 9.376, "c": 2.908}, "sites": [["Mg", "4g", 0.1764, 0.6764, 0], ["Co", "2a", 0, 0, 0], ["Ir", "2c", 0, 0.5, 0.5], ["Ir", "8j", 0.0713, 0.2144, 0.5], ["B", "4g", 0.3735, 0.8735, 0]], "relaxed_in": "r²SCAN", "starting_structure": "a calculated one from the Materials Project"}, "values": {"is_altermagnet": false, "largest_spin_moment_within_a_sphere_μB": 2.3, "best_other_order_less_best_altermagnet_meV_per_magnetic_atom": -66}, "ground_state": {"method": "r²SCAN", "program": "dft", "energy_above_hull_meV_per_atom": 0, "magnetic_order": "antiferromagnetic"}, "notes_on_the_results": {"notes": ["In the calculated order, spins are opposed in all of the Co–Co pairs at 2.91 Å. The real crystal's pattern can be another.", "It isn't an altermagnet, since a translation takes one spin's atoms to the other's, which makes the two spins' bands the same at every k-point. Of the orders that were searched, the best altermagnet lies 66 meV per Co higher. That compares the best order of each sort on the structure and k-points of the search's rougher runs, and so leaves out what each gains by relaxing."]}}